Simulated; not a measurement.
{"formula": "LiTlHgF4", "space_group": "P2_1/m", "property": "band gap", "method": {"name": "HSE06, without phonons or spin–orbit coupling, but for the values that name the coupling", "program": "dft", "known_error": "In our tests on 150 semiconductors to which it gave 1 to 4 eV, HSE06 missed the measured gap by 0.3 eV on average, and was up to about 1 eV too narrow in ionic ones."}, "notes": ["HSE06's band edges were sought on its k-mesh, at points where the ground state's bands lie at or near their edges, and where its own levels pointed to a narrower gap. So a place that symmetry doesn't fix is usually taken from those bands, and is only rough.", "The change that spin–orbit coupling makes to the gap is from HSE06 made self-consistent with it.", "In our tests on five halides of Tl or Pb, HSE06's gap with the coupling was 0.4 to 1.0 eV narrower than the measured one.", "Coordinates of k are in the reciprocal axes of the conventional cell."], "caution": "The crystal's structure or ground state is in some doubt; see the notes after the results.", "structure": {"cell": {"a": 5.391, "b": 5.514, "c": 7.279, "beta": 100.91}, "sites": [["Li", "2e", 0.1508, 0.25, 0.2926], ["Tl", "2e", 0.3237, 0.25, 0.8887], ["Hg", "2e", 0.6981, 0.25, 0.4681], ["F", "2e", 0.1331, 0.25, 0.5463], ["F", "2e", 0.818, 0.25, 0.1876], ["F", "4f", 0.3724, -0.0031, 0.2923]], "relaxed_in": "r²SCAN+rVV10", "starting_structure": "a calculated one from the Alexandria database"}, "values": {"band_gap_eV": 3.46, "gap_type": "indirect", "valence_top_at": "near k = (0.13, 0.31, 0.22)", "conduction_bottom_at": "zone-boundary point k = (0, 0, 0.5)", "least_direct_gap_eV": 3.64, "least_direct_gap_at": "zone-boundary point k = (0, 0, 0.5)", "band_gap_with_spin_orbit_eV": 3.44, "least_direct_gap_with_spin_orbit_eV": 3.61}, "ground_state": {"method": "r²SCAN+rVV10", "program": "dft", "energy_above_hull_meV_per_atom": 62, "band_gap_eV": 2.64, "band_gap_with_spin_orbit_eV": 2.61, "magnetic_order": "none"}, "notes_on_the_results": {"notes": ["The remaining notes are on the crystal's structure and ground state.", "The crystal's strongest bonds, judged by their lengths, formed layers before its relaxation, and now form a three-dimensional network."]}, "run_times": {"this_property": ["HSE06 single point with band energies, 2 runs (14 atoms): 19 s (18 k-points, bands at 2 k-points) and 33 s (40 k-points, bands at 6 k-points) on 16 vCPUs (Intel Xeon).", "HSE06+SOC single point with band energies (14 atoms, 18 k-points, bands at 2 k-points): 3.3 min on 16 vCPUs (Intel Xeon).", "Together these used 67 vCPU-minutes."]}}